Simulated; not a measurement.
{"formula": "Li2BeGeS4", "space_group": "I-4", "property": "spin–orbit splittings at the band edges", "method": {"name": "r²SCAN with spin–orbit coupling", "program": "dft", "known_error": "In our tests on 11 semiconductors with no atom heavier than tellurium, r²SCAN's split-off energies were typically 5% under the measured ones (in Carrier and Wei, arXiv:cond-mat/0403409), while its gaps are usually too narrow, and its spin splittings have had only one test against measurement (Sakano et al., arXiv:1205.3005)."}, "notes": ["The bands, and so the gap, were made self-consistent with spin–orbit coupling, with no atom moved.", "Coordinates of k are in the reciprocal axes of the conventional cell.", "The remaining notes are on the crystal's structure and ground state.", "The gap in r²SCAN is typically 20 to 30% too narrow, by our tests."], "values": {"r²SCAN_gap_without_the_coupling_eV": 3.17, "r²SCAN_gap_with_the_coupling_eV": 3.16, "valence_top_at": "Γ", "conduction_bottom_at": "zone-boundary point k = (0, 0, 1)", "valence_spin_splitting_meV": 0, "valence_spin_splitting_coefficient_α_eV_Å": 0.06, "conduction_spin_splitting_meV": 0, "conduction_spin_splitting_coefficient_α_eV_Å": "under 0.05"}, "structure": {"cell": {"a": 5.516, "c": 9.66}, "sites": [["Li", "2a", 0, 0, 0], ["Li", "2c", 0, 0.5, 0.25], ["Be", "2b", 0, 0, 0.5], ["Ge", "2d", 0, 0.5, 0.75], ["S", "8g", 0.2109, 0.2441, 0.6188]], "relaxed_in": "r²SCAN", "starting_structure": "a calculated one from the Alexandria database"}, "ground_state": {"method": "r²SCAN", "program": "dft", "energy_above_hull_meV_per_atom": 0, "magnetic_order": "none"}, "notes_on_the_results": {"notes": ["Without the coupling, the valence edge at Γ has three levels within 250 meV. With it, the second pair of levels there lies 227 meV lower than the first, and the third 291 meV lower. The closest fit to one threefold level has a split-off energy of 87 meV. That doesn't count as a value, since unrelated levels can fit an energy so far under their spread by chance.", "Without the coupling, the conduction edge isn't a threefold level that lies clear of the other bands, so it gets no split-off energy.", "Spins at the valence edge: the band's two branches lie within 1 meV of each other. Near Γ they part by 2αk, with a linear coefficient α of 0.06 eV Å across [0 0 1] and next to nothing along it. The spins turn the opposite way to k as k goes round the point, in Dresselhaus's pattern. Their component along any one axis makes up at most 50% of their squared length, with each direction of k weighted by its splitting squared. Rashba's pattern makes up 0% of the spins' squared length, with the same weights.", "Spins at the conduction edge: the band's two branches lie within 1 meV of each other. Near the zone-boundary point k = (0, 0, 1) they have no splitting that is linear in k, or one with a coefficient under 0.05 eV Å. The fit gives about 0.006, which is too small to be resolved here."]}, "run_times": {"this_property": ["r²SCAN+SOC single point with band energies (8 atoms, 4×4×4 k-mesh, with a search for the band edges over many further k-points): 10 s on 16 vCPUs (Intel Xeon)."]}}